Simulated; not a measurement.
{"formula": "PtRuO4", "space_group": "I4_1md", "property": "electric field gradients and quadrupole couplings", "method": {"name": "r²SCAN", "program": "dft", "known_error": "In our tests on 74 crystals, none a known magnet or with a U, 83 quadrupole couplings lay typically 10% from the measured ones, but small ones can be far off, and in four salts with nearly degenerate d orbitals Fe's Mössbauer splittings were mostly 1.6 to 3 times too large."}, "notes": ["The gradients are for atoms at rest. Vzz is the tensor's principal value of largest size. A coupling is the size of eQVzz/h, for the isotope's tabulated quadrupole moment Q (Stone, IAEA, INDC(NDS)-0833, 2021). A site's number counts its element's sites in the structure's order.", "Spin–orbit coupling is left out, which can move the gradients at and beside Pt. In our tests it moved some heavy elements' by next to nothing, and Bi's in Bi₂Se₃ by over half.", "The gradients are those of the magnetic state, whose order, uneven filling of the orbitals or slight distortion can give a site a gradient or an asymmetry that the structure's symmetry forbids. Where it makes a site's atoms differ, the largest is given. An NQR line leaves out the hyperfine field of that order, which would split it.", "The remaining notes are on the crystal's structure and ground state.", "The magnetic orders were compared without spin–orbit coupling, which is strong on Ru, and can change which is lowest.", "r²SCAN can choose the wrong magnetic order, or give one to a crystal that really has none."], "caution": "The crystal's structure or ground state is in some doubt; see the notes after the results.", "structure": {"cell": {"a": 6.399, "c": 6.276}, "sites": [["Pt", "4a", 0, 0, 0], ["Ru", "4a", 0, 0, 0.4962], ["O", "8b", 0, 0.3058, 0.5008], ["O", "8b", 0, 0.3104, 0.9954]], "relaxed_in": "r²SCAN", "starting_structure": "a calculated one from the Alexandria database"}, "values": {"sites": {"Pt": {"Vzz_1e21_V_per_m2": null}, "Ru": {"Vzz_1e21_V_per_m2": 12.3, "asymmetry": 0.48, "isotope": "101Ru", "quadrupole_coupling_size_MHz": 137, "highest_NQR_line_MHz": 39.4}, "O1": {"Vzz_1e21_V_per_m2": -10.0, "asymmetry": 0.56, "Vzz_axis": "at right angles to c", "isotope": "17O", "quadrupole_coupling_size_MHz": 6.22, "highest_NQR_line_MHz": 1.77}, "O2": {"Vzz_1e21_V_per_m2": -14.8, "asymmetry": 0.44, "Vzz_axis": "at right angles to c", "isotope": "17O", "quadrupole_coupling_size_MHz": 9.14, "highest_NQR_line_MHz": 2.65}}}, "ground_state": {"method": "r²SCAN", "program": "dft", "energy_above_hull_meV_per_atom": 0, "magnetic_order": "antiferromagnetic"}, "notes_on_the_results": {"notes": ["In 10²¹ V/m², Vzz comes out as −14.1 (asymmetry 0.38) at Pt. That isn't given as a value, since it's what is left of large parts that cancel, on which our codes have disagreed.", "By Löwdin's projections, O1's p orbital along the axis of Vzz holds 1.77 electrons, and the two across it 1.55 each on average; O2's p orbital along the axis of Vzz holds 1.85 electrons, and the two across it 1.52 each on average. These counts move charge from anions to cations, so they compare only between sites with like neighbours, and to about 0.03 electron. In our tests such counts followed large changes of a gradient, but not always those of about 10%.", "The remaining notes are on the crystal's structure and ground state.", "Without a U, the gap in r²SCAN of a compound with moments on an open d shell can be several times too narrow."]}, "run_times": {"this_property": ["r²SCAN single point with electric field gradients (12 atoms, 360 k-points, spin-polarised): 27 s on 16 vCPUs (AMD EPYC).", "r²SCAN single point (12 atoms, 360 k-points, spin-polarised): 37 s on 16 vCPUs (AMD EPYC).", "Together these used 17 vCPU-minutes."]}}